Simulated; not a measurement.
{"formula": "MgFeO3", "space_group": "R-3", "property": "magnetic ground state among collinear orders", "method": {"name": "r²SCAN+U (U = 2.5 eV on Fe)", "program": "dft", "known_error": "On oxides and halides with a U in our tests, it told rightly whether a magnet has a net moment or is an antiferromagnet in 158 of 184, missed measured ordered moments by 0.3 μB on average, and gave an order to 10 of 11 that really have none. Its competing phases and elements may have used one too. Put on one zero, their energies agreed within 0.13 meV per atom in nine of ten, but about one magnetic run in fifty ended in another state."}, "notes": ["The moments are spins alone, and a site's is that within a sphere whose radius is about 0.4 of its atom's shortest bond.", "In our tests on oxides, the gap in r²SCAN with a U missed measured ones by 0.5 eV on average, and was about as often too wide as too narrow."], "caution": "Some of these results are doubtful; see the notes after them.", "values": {"magnetic_order": "antiferromagnetic", "kind_of_order_is_decided_in_this_method": true, "net_moment_μB_per_formula_unit": 0.0, "site_moments_μB": {"Fe": [3.89, -3.89, 2.92, -2.92], "O": [0.1, -0.1, 0.06, -0.06]}, "list_of_orders_from_another_structure_or_filling": [{"order": "parallel spins", "energy_meV_per_magnetic_atom": 0}, {"order": "the ground state's order (spins opposed in none of the Fe–Fe pairs at 2.93 Å and half at 4.18 Å)", "energy_meV_per_magnetic_atom": 12.8}, {"order": "spins opposed in none of the Fe–Fe pairs at 2.93 Å and all at 4.18 Å", "energy_meV_per_magnetic_atom": 25}, {"order": "spins opposed in 1/3 of the Fe–Fe pairs at 2.93 Å and all at 4.18 Å", "energy_meV_per_magnetic_atom": 42}, {"order": "spins opposed in all of the Fe–Fe pairs at 2.93 Å and none at 4.18 Å", "energy_meV_per_magnetic_atom": 158}]}, "structure": {"cell": {"a": 5.021, "c": 13.714}, "sites": [["Mg", "6c", 0, 0, 0.142], ["Fe", "6c", 0, 0, 0.3482], ["O", "18f", 0.0202, 0.3753, 0.921]], "relaxed_in": "r²SCAN+U (U = 2.5 eV on Fe)", "starting_structure": "a calculated one from the Open Quantum Materials Database"}, "ground_state": {"method": "r²SCAN+U", "program": "dft", "energy_above_hull_meV_per_atom": 105}, "notes_on_the_results": {"notes": ["By their coarse meshes of k-points, the list's energies can be several meV off.", "The runs in the list of orders had another structure, spin state or filling of the orbitals than the ground state, so their energies don't measure the coupling of its spins.", "Another structure of this formula, one from the Materials Project in space group P-1, lies 10 meV per atom below the crystal.", "Spins are parallel out to 2.93 Å, and opposed in half of the Fe–Fe pairs at 4.16 Å and in none at 5.02 Å. The spins form (001) layers 4.6 Å apart, two up and two down.", "This is the lowest state found from ten collinear starts. The list's distances and energies, per Fe, are from rougher runs with fewer k-points, on the structure to which parallel spins first relaxed. With the two compared states relaxed and with the full k-points, this state lies 2.1 meV per Fe below parallel spins. The list leaves out further states, from +61 up. In the list, the states at 0, +12.8, +42 and +158 are metals.", "Parallel spins gain 25 meV per Fe by a distortion that changes the crystal's symmetry, to which an opposed order led, and the comparison allows for that.", "In its magnetic order, a distortion shifts atoms by up to 0.07 Å, which is averaged out in the structure that is given. Before that averaging, half of Fe has 6 O (3 at 1.86 and 3 at 1.93 Å) and half has 6 O (3 at 1.94 and 3 at 2.06 Å)."]}}